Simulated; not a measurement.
{"series": "Ru(PhEt)(chd)* → Ru(PhEt)* + chd* (PhEt is ethylbenzene, C8H10) (chd is 1,3-cyclohexadiene, C6H8) on Ru(0001)", "what_changes": "the layer that covers the face", "about": "These values are gathered from the members' own records, and the series may have further members that aren't given here. A pair of members is compared in the methods that have both. The methods disagree on it if two put it in opposite orders, each by more than any stated margin, and it's otherwise too close to tell if one is within that margin. Signs are counted likewise. A percentage is null where the mean size is within the margin. Agreement between methods doesn't show that they're right.", "quantities": [{"quantity": "the top above the free molecule, in eV", "methods_and_checks": ["Plane-wave PAW DFT. rev-vdW-DF2 made the structures and vibrations, from starts that learned potentials proposed, and r²SCAN+rVV10, optB88-vdW and RPBE are single points on those structures. optB88-vdW is close kin to rev-vdW-DF2, so their agreement shows little. RPBE has no dispersion, so it binds large fragments too weakly, to the slab and to each other. A star marks what is adsorbed. Energies are electronic, with no zero-point energy unless they say so. PET-MAD ran with D3 dispersion. A covered cell keeps its whole layer, and no barrier to getting through that is counted. Against 15 barriers of small molecules on Ru, Rh, Ir and NiAl, derived from measurements (three are those of functionals that match molecular beams, one of them RPBE), the mean absolute error was 0.41 eV (46% of the mean size) in rev-vdW-DF2, 0.50 (55%) in r²SCAN+rVV10, 0.35 (39%) in optB88-vdW and 0.16 (18%) in RPBE. On average rev-vdW-DF2 put the 7 from the gas 0.56 eV (77%) too low, the 5 splittings on the surface 0.29 eV (31%) too low and the 3 recombinations 0.28 eV (22%) too high. In rev-vdW-DF2, 29 differences between them of over 0.2 eV (0.87 on average) were 58% off, and 86% had the right sign. So rev-vdW-DF2 missed our pass mark (0.2 eV and 25%, with differences under 50% off and 85% right in sign). RPBE met it. Trends between faces are barely tested. No measured case had a halogen, a precursor or a large ligand, or was on Mo or a silicide. That check is of clean faces. Among spectators only two values were checked, water's binding among O on Ru and CO's barrier to burning among O on Rh (with 0.44 of a layer, against the measured 0.5), and the mean absolute error was 0.18 eV (20% of the mean size) in rev-vdW-DF2, 0.33 (37%) in r²SCAN+rVV10, 0.18 (21%) in optB88-vdW and 0.27 (30%) in RPBE. These are too few for a pass."], "members": [{"member": "PhEt*, 1 in the cell, or 0.6 a nm² (PhEt is ethylbenzene, C8H10)", "note": "Its own record lists doubts.", "rev-vdW-DF2": 2.38, "r²SCAN+rVV10": 2.15, "optB88-vdW": 2.26, "RPBE": 4.94}, {"member": "H*, 8 in the cell, or 5.0 a nm²", "note": "On the lowest proposed path DFT found no saddle, and its products relaxed straight back to the reactants. The path may rise further, so the barrier is a lower bound for it. Its own record lists doubts.", "r²SCAN+rVV10": 0.83, "optB88-vdW": 1.19, "RPBE": 4.11}, {"member": "O*, 8 in the cell, or 5.0 a nm²", "note": "Its own record lists doubts.", "r²SCAN+rVV10": 1.77, "optB88-vdW": 1.98, "RPBE": 4.97}, {"member": "NH*, 12 in the cell, or 7.5 a nm²", "note": "Its own record lists doubts. ", "r²SCAN+rVV10": 0.89, "optB88-vdW": 0.82, "RPBE": 3.54}, {"member": "H*, 16 in the cell, or 10.1 a nm²", "note": "On the lowest proposed path DFT couldn't converge this step's saddle, so the barrier is only an estimate, which may be too high or too low. Its own record lists doubts.", "r²SCAN+rVV10": 1.94, "optB88-vdW": 2.05, "RPBE": 3.81}]}]}